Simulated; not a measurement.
{"formula": "HfZrZn2", "space_group": "Fm-3m", "property": "Bader charges", "method": {"name": "r²SCAN, with Bader's analysis of the density", "program": "our DFT code", "known_error": "In our tests on over 100 crystals, our DFT code's and VASP's mean charges of an element differed by 0.01 e in the median, and by about 0.3 e at most, in perchlorates, where our DFT code's match a calculation with all the electrons."}, "notes": ["A Bader charge is not an oxidation state: in a salt it's usually smaller, and in an alloy it also counts how the atoms share the space.", "Our own script averages the atoms' charges, and gives any maximum of the density on a bond between two like atoms of a non-metal or metalloid to those atoms.", "Electrons between the atoms, as in an electride, count as an atom's unless the density has a maximum there.", "The values leave out spin–orbit coupling."], "structure": {"cell": {"a": 6.602}, "sites": [["Hf", "4a", 0, 0, 0], ["Zr", "4b", 0.5, 0.5, 0.5], ["Zn", "8c", 0.25, 0.25, 0.25]], "relaxed_in": "r²SCAN", "starting_structure": "a calculated one from the Alexandria database"}, "values": {"mean_charges_e": {"Hf": 1.04, "Zr": 1.11, "Zn": -1.08}, "mean_basin_volumes_Å3": {"Hf": 17.1, "Zr": 16.4, "Zn": 19.2}}, "ground_state": {"method": "r²SCAN", "program": "our DFT code", "energy_above_hull_meV_per_atom": 19, "magnetic_order": "none"}, "run_times": {"this_property": ["Our DFT code, r²SCAN single point with Bader charges (4 atoms, 14×14×14 k-mesh): 18 s on 4 vCPUs (Intel Xeon)."]}}